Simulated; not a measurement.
{"formula": "HfZr3As2P2", "space_group": "P3m1", "property": "Bader charges", "method": {"name": "r²SCAN, with Bader's analysis of the density", "program": "our DFT code", "known_error": "In our tests on over 100 crystals, our DFT code's and VASP's mean charges of an element differed by 0.01 e in the median, and by about 0.3 e at most, in perchlorates, where our DFT code's match a calculation with all the electrons."}, "notes": ["A Bader charge is not an oxidation state: in a salt it's usually smaller, and in an alloy it also counts how the atoms share the space.", "Our own script averages the atoms' charges, and gives any maximum of the density on a bond between two like atoms of a non-metal or metalloid to those atoms.", "Electrons between the atoms, as in an electride, count as an atom's unless the density has a maximum there.", "The values leave out spin–orbit coupling."], "structure": {"cell": {"a": 3.747, "c": 12.681}, "sites": [["Hf", "1a", 0, 0, 0], ["Zr", "1a", 0, 0, 0.2749], ["Zr", "1b", "1/3", "2/3", 0.4994], ["Zr", "1b", "1/3", "2/3", 0.777], ["As", "1a", 0, 0, 0.6385], ["As", "1b", "1/3", "2/3", 0.1352], ["P", "1c", "2/3", "1/3", 0.3871], ["P", "1c", "2/3", "1/3", 0.8908]], "relaxed_in": "r²SCAN", "starting_structure": "a calculated one from the Open Quantum Materials Database"}, "values": {"mean_charges_e": {"Hf": 1.75, "Zr": 1.68, "As": -1.5, "P": -1.89}, "mean_basin_volumes_Å3": {"Hf": 13.7, "Zr": 14.0, "As": 26.1, "P": 23.2}}, "ground_state": {"method": "r²SCAN", "program": "our DFT code", "energy_above_hull_meV_per_atom": 0, "magnetic_order": "none"}, "run_times": {"this_property": ["Our DFT code, r²SCAN single point with Bader charges (8 atoms, 676 k-points): 31 s on 4 vCPUs (AMD EPYC)."]}}